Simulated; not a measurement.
{"formula": "FeGa2Se4", "space_group": "P-42m", "property": "phonon spectrum", "method": {"name": "harmonic phonons by finite displacements in r²SCAN", "program": "The DFT code for the forces and phonopy 4.13 for the interpolation, with our own scripts for the force constants and sums", "known_error": "In our tests of r²SCAN on magnetic insulators, mostly with a U, the highest optical frequency at Γ, without any longitudinal shift, was typically 1% from the measured one and at worst 35% (17 crystals), and the entropy, which lacks the spins' part, up to 22% too low (4)."}, "notes": ["The force constants are from frozen waves at 8 distinct wavevectors, on a superlattice that is at least 10 Å across.", "Its magnetic state has less symmetry than its space group, as has any distortion that comes with it, which can split modes, and where it makes two kinds of one named point, the softer is listed.", "The LO–TO splitting is from Born charges and ε∞ found by perturbation theory with PBEsol+U, on the crystal as relaxed in PBEsol+U, with a U of 3.5 eV on Fe, so the longitudinal modes and the highest frequency are less sure than the rest.", "The optical frequencies at Γ are without the shift of the longitudinal modes.", "The sums over the modes are given whether or not the crystal survives to each temperature, and leave out anharmonicity, thermal expansion and the spins' part.", "An instability between the calculated wavevectors could be missed, as could a weak one to a uniform strain.", "The Debye temperature is that of a Debye spectrum with the same mean frequency, and can lie far from the usual one, which rests on the sound waves.", "The dispersion's lines are in the reciprocal axes of the conventional cell, and run from Γ up to the wave that doubles the primitive cell. A point with * is interpolated, which is least sure for the lowest branches, and can make a real mode imaginary. At ζ = 0 the longitudinal modes have their shift for that direction. The moments make some equivalent directions unlike. Each line is only one of those, and its indices don't say which.", "The remaining notes are on the crystal's structure and ground state.", "r²SCAN can choose the wrong magnetic order, or give one to a crystal that really has none."], "caution": "The crystal's structure or ground state is in some doubt; see the notes after the results.", "values": {"has_imaginary_modes": false, "highest_frequency_cm-1": 290, "optical_frequencies_at_gamma_cm-1": [76, 77, 81, 100, 102, 102, 153, 198, 200, 217, 217, 221, 231, 232, 235, 244, 245, 270], "highest_longitudinal_frequency_at_gamma_cm-1": 289, "frequencies_at_zone_boundary_cm-1": {"A": [42, 48, 48, 65, 71, 71, 76, 82, 143, 184, 194, 195, 214, 224, 226, 230, 233, 234, 248, 251, 251], "M": [47, 63, 63, 71, 85, 86, 92, 120, 131, 152, 176, 176, 214, 230, 231, 231, 231, 232, 236, 261, 261], "R": [48, 64, 76, 83, 90, 91, 94, 113, 119, 156, 164, 170, 224, 224, 230, 234, 237, 239, 240, 245, 256], "Z": [50, 50, 73, 73, 74, 92, 110, 110, 118, 151, 160, 192, 219, 219, 224, 224, 236, 236, 239, 242, 290], "X": [56, 63, 73, 77, 83, 97, 107, 108, 121, 139, 162, 184, 219, 220, 230, 234, 240, 240, 242, 245, 264]}, "dispersion_cm-1": {"(ζ, 0, 0)": {"ζ = 0": [0, 0, 0, 76, 78, 81, 100, 102, 104, 153, 198, 200, 217, 221, 226, 231, 232, 235, 244, 264, 270], "ζ = 1/8*": [18, 22, 28, 78, 81, 81, 98, 104, 106, 151, 194, 196, 217, 221, 230, 231, 235, 235, 243, 264, 267], "ζ = 1/4*": [34, 41, 54, 79, 81, 88, 98, 107, 111, 147, 182, 191, 218, 220, 231, 234, 235, 239, 240, 259, 264], "ζ = 3/8*": [48, 56, 75, 75, 80, 94, 102, 109, 118, 142, 169, 186, 219, 220, 231, 234, 238, 239, 243, 249, 264], "ζ = 1/2": [56, 63, 73, 77, 83, 97, 107, 108, 121, 139, 162, 184, 219, 220, 230, 234, 240, 240, 242, 245, 264]}, "(ζ, ζ, 0)": {"ζ = 0": [0, 0, 0, 76, 78, 81, 100, 102, 104, 153, 198, 200, 217, 221, 226, 231, 232, 235, 244, 264, 270], "ζ = 1/8*": [20, 28, 44, 77, 81, 84, 100, 104, 108, 150, 191, 192, 219, 221, 229, 232, 234, 235, 246, 263, 265], "ζ = 1/4*": [36, 54, 74, 75, 81, 86, 100, 109, 118, 146, 178, 182, 219, 220, 231, 231, 236, 237, 249, 255, 259], "ζ = 3/8*": [47, 67, 69, 77, 82, 84, 92, 117, 129, 148, 175, 177, 216, 223, 230, 231, 234, 237, 243, 256, 259], "ζ = 1/2": [47, 63, 63, 71, 85, 86, 92, 120, 131, 152, 176, 176, 214, 230, 231, 231, 231, 232, 236, 261, 261]}, "(0, 0, ζ)": {"ζ = 0": [0, 0, 0, 76, 77, 81, 100, 102, 102, 153, 198, 200, 217, 217, 229, 231, 232, 235, 244, 245, 289], "ζ = 1/8*": [18, 18, 26, 76, 77, 82, 102, 103, 103, 152, 193, 199, 217, 217, 230, 231, 231, 237, 243, 243, 289], "ζ = 1/4*": [33, 34, 50, 76, 76, 87, 106, 106, 107, 151, 182, 196, 217, 217, 229, 229, 235, 239, 240, 240, 289], "ζ = 3/8*": [45, 45, 67, 74, 75, 91, 109, 109, 114, 150, 168, 193, 218, 218, 226, 226, 237, 237, 238, 241, 290], "ζ = 1/2": [50, 50, 73, 73, 74, 92, 110, 110, 118, 151, 160, 192, 219, 219, 224, 224, 236, 236, 239, 242, 290]}}, "density_of_states": {"bin_width_cm-1": 20, "percent_of_modes": [0, 1, 7, 12, 12, 7, 3, 4, 6, 5, 3, 25, 12, 2, 0]}, "mean_frequency_cm-1": 161, "mean_frequency_by_element_cm-1": {"Fe": 178, "Ga": 173, "Se": 151}, "debye_temperature_of_the_mean_frequency_K": 309, "widest_gap_cm-1": 14, "branch_groups": [{"branches": 12, "range_cm-1": [0, 200], "kinetic_energy_percent": {"Se": 68, "Ga": 22}}, {"branches": 9, "range_cm-1": [214, 290], "kinetic_energy_percent": {"Se": 42, "Ga": 37, "Fe": 20}}], "zero_point_energy_meV_per_atom": 29.9, "vibrational_free_energy_meV_per_atom": {"50 K": 29, "100 K": 25, "200 K": 4, "298 K": -28, "600 K": -168, "1000 K": -413}, "vibrational_entropy_J_per_K_mol_atoms": {"50 K": 4.6, "100 K": 12.9, "200 K": 26.3, "298 K": 35.5, "600 K": 52.3, "1000 K": 65.0}, "isochoric_heat_capacity_J_per_K_mol_atoms": {"50 K": 8.1, "100 K": 16.1, "200 K": 21.9, "298 K": 23.5, "600 K": 24.6, "1000 K": 24.8}, "isochoric_specific_heat_at_298_K_J_per_g_K": 0.322, "mean_on_site_force_constant_N_per_m": {"Fe": 121, "Ga": 149, "Se": 128}, "rms_displacement_along_one_axis_at_298_K_Å": {"Fe": 0.107, "Ga": 0.103, "Se": 0.103}, "rms_displacement_along_one_axis_at_0_K_Å": {"Fe": 0.048, "Ga": 0.044, "Se": 0.044}, "rms_displacement_by_axis_at_298_K_Å": {"Fe": {"c": 0.097, "perpendicular to c": 0.112}, "Ga": {"c": 0.108, "perpendicular to c": 0.1}, "Se": {"c": 0.101, "perpendicular to c": 0.104}}}, "structure": {"cell": {"a": 5.442, "c": 5.73}, "sites": [["Fe", "1a", 0, 0, 0], ["Ga", "2f", 0.5, 0, 0.5], ["Se", "4n", 0.2619, 0.2619, 0.2418]], "relaxed_in": "r²SCAN", "starting_structure": "a calculated one from the Materials Project"}, "ground_state": {"method": "r²SCAN", "program": "dft", "energy_above_hull_meV_per_atom": 3, "magnetic_order": "antiferromagnetic"}, "notes_on_the_results": {"notes": ["The zone's boundary is listed only where a wave doubles the cell. The softest mode there has 56% of its kinetic energy on Se and 44% on Ga, and moves the atoms mostly perpendicular to c. Ga moves furthest.", "The forces are those of its calculated antiferromagnetic order at 0 K.", "The remaining notes are on the crystal's structure and ground state.", "Without a U, the gap in r²SCAN of a compound with moments on an open d shell can be several times too narrow."]}, "run_times": {"this_property": ["r²SCAN single point, 57 runs (spin-polarised): from 35 s (14 atoms, 192 k-points) to 5.5 min (28 atoms, 96 k-points) on 16 vCPUs, summing to 86 min.", "PBEsol+U single point, 5 runs (14 atoms, spin-polarised): from 7 s (16 k-points, light settings) to 31 s (128 k-points) on 4 vCPUs (AMD EPYC), summing to 80 s.", "PBEsol+U search for the lowest filling of the orbitals, 2 runs (14 atoms, 8 k-points, spin-polarised, light settings): 8 to 25 s each on 4 vCPUs (AMD EPYC).", "PBEsol+U relaxation (14 atoms, 32 k-points, spin-polarised, 5 steps): 28 s on 4 vCPUs (AMD EPYC).", "PBEsol+U single point with band energies, 2 runs (14 atoms, 128 k-points, spin-polarised): 20 s (bands at 19 k-points) and 32 s (bands at 58 k-points) on 16 vCPUs (AMD EPYC).", "PBEsol+U DFPT permittivity and Born charges with their ground state (14 atoms, 64 k-points, 576-point k-mesh for the field's response in a reduced basis, spin-polarised): 13 min on 32 vCPUs (AMD EPYC).", "phonopy, phonon spectrum and thermal properties from given force constants (7 atoms): 2 s on 4 vCPUs (AMD EPYC).", "phonopy, phonon density of states from given force constants (7 atoms): 2 s on 4 vCPUs (AMD EPYC).", "phonopy, phonon dispersion from given force constants (7 atoms): 2 s on 4 vCPUs (AMD EPYC).", "Together these used 31 vCPU-hours."]}}